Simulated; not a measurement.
{"formula": "K3Tl(SO4)2", "space_group": "P-3m1", "property": "spin–orbit splittings at the band edges", "method": {"name": "r²SCAN with spin–orbit coupling", "program": "dft", "known_error": "In our tests on 11 semiconductors with no atom heavier than tellurium, r²SCAN's split-off energies were typically 5% under the measured ones (in Carrier and Wei, arXiv:cond-mat/0403409), while its gaps are usually too narrow, and its spin splittings have had only one test against measurement (Sakano et al., arXiv:1205.3005)."}, "notes": ["The bands, and so the gap, were made self-consistent with spin–orbit coupling, with no atom moved.", "The crystal has an inversion, which with time reversal keeps every level twofold, so no band's spins are split.", "The remaining notes are on the crystal's structure and ground state.", "The gap in r²SCAN is typically 20 to 30% too narrow, by our tests.", "With spin–orbit coupling a gap in r²SCAN is usually too narrow, so it needn't be nearer the real one than the gap without."], "values": {"r²SCAN_gap_without_the_coupling_eV": 4.4, "r²SCAN_gap_with_the_coupling_eV": 4.15, "valence_top_at": "H", "conduction_bottom_at": "M", "valence_spin_splitting_meV": 0, "valence_spin_splitting_coefficient_α_eV_Å": 0, "conduction_spin_splitting_meV": 0, "conduction_spin_splitting_coefficient_α_eV_Å": 0}, "structure": {"cell": {"a": 5.762, "c": 8.343}, "sites": [["K", "1a", 0, 0, 0], ["K", "2d", "1/3", "2/3", 0.2786], ["Tl", "1b", 0, 0, 0.5], ["S", "2d", "1/3", "2/3", 0.7988], ["O", "2d", "1/3", "2/3", 0.9746], ["O", "6i", 0.1929, 0.8071, 0.7375]], "relaxed_in": "r²SCAN", "starting_structure": "a calculated one, made by putting other elements into a structure from the Materials Project or the Crystallography Open Database and relaxing it with the learned potential PET-OMat"}, "ground_state": {"method": "r²SCAN", "program": "dft", "energy_above_hull_meV_per_atom": 47, "magnetic_order": "none"}, "notes_on_the_results": {"notes": ["Without the coupling, neither edge is a threefold level that lies clear of the other bands, so no split-off energy is given."]}, "run_times": {"this_property": ["r²SCAN+SOC single point with band energies (14 atoms, 48 k-points, with a search for the band edges over many further k-points): 9 s on 16 vCPUs (Intel Xeon)."]}}